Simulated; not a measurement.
{"step": "Si(CH3)3(OC(CH3)(CHC(CH3)(O)))* → Si(CH3)2(OC(CH3)(CHC(CH3)(O)))* + CH3*", "face": "Ir(111)", "about": "Part of a network of reactions for the thermal atomic layer deposition of Ir on itself. The slab was cut from the crystal at rev-vdW-DF2's lattice (a = 3.859 Å), and is 11.1 Å thick, with its lowest 67% of atoms held. In rev-vdW-DF2's tests of this slab with Cl, CO and an adatom, a finer k-mesh than the energies' moved an energy of adsorption by up to 0.02 eV (1.0%), a wider cell (where the site was the same) by 0.05 eV (2.3%), and more held layers by 0.06 eV (2.9%), where the percentages are of those energies' mean size.", "method": "Plane-wave PAW DFT in our DFT code. rev-vdW-DF2 made the structures and vibrations, from starts that learned potentials proposed, and r²SCAN+rVV10, optB88-vdW and RPBE are single points on those structures. optB88-vdW is close kin to rev-vdW-DF2, so their agreement shows little, and RPBE has no dispersion, so it binds large fragments too weakly. A star marks what is adsorbed. Each fragment is alone in its cell on a clean face, where a film that grows is crowded and rough. Energies are electronic, with no zero-point energy unless they say so. The slab is Ir150, with its lowest 100 atoms held, in a cell of 1.61 nm² by 30 Å, with a dipole correction. Its k-mesh is 2×2 shifted for structures and 3×3 shifted for energies, which are extrapolated from a Gaussian smearing of 0.2 eV. Each energy had a search for lower electronic states. rev-vdW-DF2's also tested for a magnet, and the other methods have spin only where it found one. Wavenumbers are with the slab held still, so by the reduced mass the stretch of a bond to one of its atoms is too low, by up to about half where that atom is much the lighter. Reactants and products are each at their lowest found, and apart, from runs that aren't among those timed here. For a metal complex that any cycle doses, a whole silane, H2, O2, O3 and N2O, that is only among the forms in which it lands from the gas. Free molecules and solids were relaxed in rev-vdW-DF2 too, in cells and meshes of their own, and each method has one cutoff for them and the slab. Atoms count as bonded within 1.22 times the sum of their covalent radii plus 0.1 Å, and hollows of different stacking aren't told apart.", "search": "The learned potential PET-MAD began 18 scans and 40 guesses with the bonds half made, and refined the lowest, which it also tried at 24 other places. Another learned potential climbed from 32 copies of the lowest tops. DFT tried 2 of the lowest paths, and a lower one may exist. Moves between sites and conformers are taken to be faster than the step. One calculator jumped between all these structures, which is the likely cause of any warning on its trajectory's energy.", "known_errors": ["Against 15 barriers of small molecules on Ru, Rh, Ir and NiAl, derived from measurements (three are those of functionals that match molecular beams, one of them RPBE), the mean absolute error was 0.41 eV (46% of the mean size) in rev-vdW-DF2, 0.50 (55%) in r²SCAN+rVV10, 0.35 (39%) in optB88-vdW and 0.16 (18%) in RPBE. On average rev-vdW-DF2 put the 7 from the gas 0.56 eV (77%) too low, the 5 splittings on the surface 0.29 eV (31%) too low and the 3 recombinations 0.28 eV (22%) too high. In rev-vdW-DF2, 29 differences between them of over 0.2 eV (0.87 on average) were 58% off, and 86% had the right sign. So rev-vdW-DF2 missed our pass mark (0.2 eV and 25%, with differences under 50% off and 85% right in sign). RPBE met it. Trends between faces are barely tested. No measured case had a halogen, a precursor or a large ligand, or was on Mo or a silicide.", "A random 162 steps were searched again on PET-MAD alone, about three times as hard and from another seed. In rev-vdW-DF2 its top was over 0.1 eV lower (about 14% of a typical barrier) in 24, and that much higher in 11. Only 10 of the lower ones were converged saddles that lead to the products, and those were at most 0.5 eV lower.", "As a test of the program alone, VASP made r²SCAN+rVV10 single points on the same structures for 1099 steps of smaller fragments without spin. Its barriers differed from our DFT code's by a mean 0.004 eV (0.6% of their mean size), and by at most 0.03."], "outcome": "The top is a saddle that was converged on DFT's forces, with a negative curvature along its mode. DFT relaxations from its two sides gave the structures before and after it. Those could stop at 0.05 eV/Å, so either may be a shelf and no true minimum.", "top_above_the_reactants_eV": {"rev-vdW-DF2": 1.18, "r²SCAN+rVV10": 1.14, "optB88-vdW": 1.33, "RPBE": 1.75, "range": "0.61 eV, 45% of their mean size (0.19 eV without RPBE)"}, "top_above_the_free_molecule_eV": {"rev-vdW-DF2": -1.03, "r²SCAN+rVV10": -1.64, "optB88-vdW": -0.93, "RPBE": 2.02, "range": "3.66 eV, 260% of their mean size (0.71 eV without RPBE)", "signs": "differ, but only by RPBE's"}, "reaction_energy_eV": {"rev-vdW-DF2": -0.77, "r²SCAN+rVV10": -0.83, "optB88-vdW": -0.72, "RPBE": -0.55, "range": "0.28 eV, 39% of their mean size (0.11 eV without RPBE)", "signs": "agree"}, "rates": {"about": "By transition-state theory, at kT/h over the highest in free energy of the top and the two sides, with no tunnelling, diffusion or count of equivalent paths. Where two fragments meet, a constant is per site, and is to be multiplied by both coverages. The adsorbate's atoms vibrate harmonically on a rigid slab, with imaginary modes and those under 50 cm⁻¹ raised to that, which understates the entropy of what is loosely bound.", "°C": [200, 300, 400], "forward": {"rev-vdW-DF2_zero_point_change_to_the_top_eV": -0.07, "rev-vdW-DF2_prefactor_over_the_top_at_300_°C_per_s": "2.0e+11", "log10_rate_constant_per_s": {"rev-vdW-DF2": [-0.5, 1.5, 3.0], "r²SCAN+rVV10": [-0.1, 1.9, 3.3], "optB88-vdW": [-2.1, 0.2, 1.9], "RPBE": [-6.6, -3.5, -1.3], "range": [6.5, 5.4, 4.6], "range_without_RPBE": [2.0, 1.7, 1.4]}}, "backward": {"rev-vdW-DF2_zero_point_change_to_the_top_eV": -0.04, "rev-vdW-DF2_prefactor_over_the_top_at_300_°C_per_s": "1.1e+11", "log10_rate_constant_per_s": {"rev-vdW-DF2": [-9.3, -5.7, -3.3], "r²SCAN+rVV10": [-9.5, -5.9, -3.4], "optB88-vdW": [-10.3, -6.6, -4.0], "RPBE": [-13.0, -8.8, -5.9], "range": [3.7, 3.1, 2.6], "range_without_RPBE": [1.0, 0.9, 0.7]}}, "from_the_gas": {"about": "Of an ideal gas that is trapped at every collision, and then either leaves or takes this step, on 15 sites a nm².", "collisions_per_site_and_s_at_10_Pa": [6200.0, 5600.0, 5200.0], "log10_chance_per_collision": {"rev-vdW-DF2": [0.0, -0.6, -1.8], "r²SCAN+rVV10": [0.0, 0.0, 0.0], "optB88-vdW": [-0.1, -1.4, -2.5], "RPBE": [-30.9, -27.2, -24.6], "range": [30.9, 27.2, 24.6], "range_without_RPBE": [0.1, 1.4, 2.5]}}}, "in_rev-vdW-DF2": {"apart": {"Si(CH3)3(OC(CH3)(CHC(CH3)(O)))*": "O to 1 Ir (×2); C to 1 Ir (×2)", "CH3*": "C to 1 Ir", "Si(CH3)2(OC(CH3)(CHC(CH3)(O)))*": "O to 1 Ir; C to 1 Ir (×2); Si to 1 Ir"}, "along_the_path": {"before": {"eV_against_the_top_on_the_structures_mesh": -1.1, "parting_Si15–C16_Å": 1.86, "bonded": "C to 1 Ir (×3); O to 1 Ir (×2)"}, "top": {"eV_against_the_top_on_the_structures_mesh": 0.0, "parting_Si15–C16_Å": 2.02, "bonded": "C to 1 Ir (×4); O to 1 Ir (×2); Si to 1 Ir"}, "after": {"eV_against_the_top_on_the_structures_mesh": -0.88, "parting_Si15–C16_Å": 2.81, "bonded": "C to 1 Ir (×3); O to 1 Ir (×2); Si to 2 Ir; C to 2 Ir; H to 1 Ir"}}, "at_the_top": {"bonds_to_the_slab_Å": {"C5–Ir(s)": [2.21], "O6–Ir(s)": [2.03], "C7–Ir(s)": [2.17], "C9–Ir(s)": [2.16], "O14–Ir(s)": [2.15], "Si15–Ir(s)": [2.8], "C16–Ir(s)": [2.34]}, "own_bonds_Å": {"C1–C5": 1.52, "C5–O6": 1.39, "C5–C7": 1.49, "C7–C9": 1.44, "C9–C10": 1.51, "C9–O14": 1.43, "O14–Si15": 1.75, "Si15–C16": 2.02, "Si15–C20": 1.88, "Si15–C24": 1.89}, "bader_charge_e": -0.28, "bader_charges_e": {"C1": 0.03, "C5": 0.47, "O6": -0.97, "C7": -0.07, "C9": 0.38, "C10": 0.04, "O14": -1.25, "Si15": 2.69, "C16": -0.66, "C20": -0.73, "C24": -0.68}, "work_function_eV": {"clean": 5.75, "with_it": 4.56}, "d_band_centre_of_the_bonded_atoms_when_clean_eV": -2.13, "largest_move_of_a_slab_atom_Å": 0.29, "wavenumbers_cm-1": "214i 72 77 99 107 123 137 160 177 191 197 208 212 244 248 257 260 283 303 315 329 354 370 386 431 457 519 540 577 593 633 653 677 715 763 772 786 810 818 831 901 919 989 999 1011 1037 1115 1172 1176 1222 1236 1246 1335 1339 1342 1353 1379 1390 1393 1400 1406 1414 1417 1420 1425 2647 2877 2901 2911 2915 2945 2950 2977 2996 3010 3014 3022 3027 3032 3041 3052", "structure_Å": "C1 0.00 0.00 3.17; H2 0.37 0.35 4.15; H3 -0.18 -1.08 3.23; H4 -0.95 0.50 2.95; C5 1.02 0.33 2.09; O6 1.21 1.69 1.95; C7 2.32 -0.39 2.19; H8 2.24 -1.38 2.65; C9 3.66 0.14 2.19; C10 4.72 -0.58 2.99; H11 4.56 -1.67 2.97; H12 5.73 -0.37 2.59; H13 4.69 -0.23 4.03; O14 4.02 1.52 2.07; Si15 3.65 3.08 2.77; C16 2.52 4.73 2.50; H17 2.42 5.71 1.96; H18 3.11 5.09 3.37; H19 1.52 4.41 2.79; C20 5.37 3.71 3.23; H21 5.38 3.97 4.31; H22 6.12 2.93 3.06; H23 5.67 4.60 2.67; C24 2.78 2.54 4.35; H25 3.16 1.57 4.69; H26 2.98 3.28 5.15; H27 1.69 2.46 4.23; Ir(s) 0.36 -0.42 0.13; Ir(s) 1.65 1.96 -0.01; Ir(s) 3.16 -0.51 0.19; Ir(s) 4.49 1.90 0.01; Ir(s) 3.12 4.25 0.29"}}, "notes": ["Si(CH3)3(OC(CH3)(CHC(CH3)(O)))* is taken as it lands from the gas, with no full bond from its Si to the slab. A form with one may be much lower, and may be the one in which it lands on another face.", "Whatever has over nine atoms other than H is in a wider cell than the rest. Each energy is taken against its own cell's clean slab.", "In RPBE the reactant lies above the free molecule at this structure, so that method's rates here mean little."], "run_times": ["a search for a fragment's poses with the learned potential PET-MAD (177 atoms): 2,478 s on 16 vCPUs (Intel Xeon).", "a search for a step's saddles with the learned potential PET-MAD (177 atoms): 6,452 s on 16 vCPUs (Intel Xeon).", "rev-vdW-DF2 search for a saddle and its ends in our DFT code, with the learned potential PET-MAD choosing the steps (177 atoms): 2,826 s on 16 vCPUs (AMD EPYC).", "rev-vdW-DF2 relaxation of a slab in our DFT code (150 atoms): 177 s on 16 vCPUs (AMD EPYC).", "a run of our DFT code that needed more memory, 2 runs (150 to 177 atoms): 260 to 986 s each on 16 vCPUs (AMD EPYC, Intel Xeon).", "rev-vdW-DF2 single point on a slab in our DFT code, with a search for lower electronic states, 2 runs (150 to 177 atoms): 962 to 2,998 s each on 32 vCPUs (AMD EPYC, Intel Xeon).", "r²SCAN+rVV10 single point on a slab in our DFT code, with a search for lower electronic states, 2 runs (150 to 177 atoms): 475 to 1,730 s each on 16 vCPUs (AMD EPYC, Intel Xeon).", "optB88-vdW single point on a slab in our DFT code, with a search for lower electronic states, 2 runs (150 to 177 atoms): 189 to 424 s each on 16 vCPUs (AMD EPYC, Intel Xeon).", "RPBE single point on a slab in our DFT code, with a search for lower electronic states, 2 runs (150 to 177 atoms): 123 to 388 s each on 16 vCPUs (AMD EPYC, Intel Xeon).", "rev-vdW-DF2 single point on a slab in our DFT code, with a search for lower electronic states (150 atoms): 111 s on 16 vCPUs (AMD EPYC).", "searches for saddles and their ends with a learned potential, and not DFT (177 atoms): 33 s on one shared H100.", "rev-vdW-DF2 force constants of an adsorbate by finite differences in our DFT code, 5 runs (177 atoms): 2,120 to 3,441 s each on 16 vCPUs (AMD EPYC, Intel Xeon)."]}